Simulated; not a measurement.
{"material": "AgTa₀.₇₅Nb₀.₂₅O₃/YScO₃ on AgTa₀.₇₅Nb₀.₂₅O₃(001)", "family": "junctions of perovskite oxides", "design": {"substrate": "AgTa0.75Nb0.25O3", "face": "001", "first": "AgTa0.75Nb0.25O3", "second": "YScO3"}, "junction": "AgTa₀.₇₅Nb₀.₂₅O₃/YScO₃ on AgTa₀.₇₅Nb₀.₂₅O₃(001)", "structure": "perovskite", "substrate": "AgTa₀.₇₅Nb₀.₂₅O₃", "face": "(001)", "method": {"program": "dft", "version": "0.2.0 for most permittivities and relaxations of superlattices", "settings": "PAW at 520 eV. Each layer is relaxed in r²SCAN as a strained bulk crystal. Its band edges are those of a dielectric-dependent hybrid, which is PBE0 with its share of exact exchange set once to the inverse of the layer's electronic permittivity in r²SCAN. r²SCAN adds the shifts from a finer k-mesh and from spin–orbit coupling. The potentials at the atoms of an r²SCAN superlattice line up the two layers, whose middles are held while the interfaces relax, and the barriers are the mean of its two interfaces'."}, "check_against_measurements": {"summary": "The barrier for holes was compared with five measured junctions (Schafranek et al., 2011; Treske et al., 2015; Baniecki et al., 2017; Kim et al., 2019; Hoffmann et al., 2026), which are too few for a verdict. Two of the five are photoemission values that their authors think 0.3 and 0.4 eV too small, and two more junctions were left out since laboratories disagree. Its mean error was 0.58 eV in a value, more than the measured values' mean size of 0.34 eV, and 0.43 eV in a change between two junctions, which beats predicting no change (0.73 eV) only through one of the five. Two barriers calculated as 1.1 eV were measured as 0.16 and 0.30 eV, and one calculated as −0.54 eV as 0.15 eV. HSE06, which hadn't been chosen beforehand, did better on the same five, with 0.37 eV in a value and 0.16 eV in a change. The barrier for electrons did worse than predicting no change, with a mean error of 1.2 eV on six junctions, whose values were derived from valence offsets and gaps, or from tunnelling fits that their authors call underestimates (Kim et al., 2017 and 2019; Cho et al., 2021). Alloys and the gaps are unchecked.", "properties": {"barrier for holes": {"bar": "missed, with too few cases, an error in a change of 0.43 eV, against a bar of 0.35 and 0.73 for predicting no change, and an error in a value of 0.58 eV, against a bar of 0.17", "least_change_taken_as_resolved": "0.75 eV"}}, "failed": {"barrier for electrons": "an error in a change of 0.83 eV, against a bar of 0.13 and 0.27 for predicting no change"}}, "warnings": "An alloy is one small ordered cell, the interfaces are undoped, and the atoms don't vibrate. Whether a layer could be grown, or would relax its strain, separate or take another structure, is untested. Each bulk layer keeps a centre of inversion, so a ferroelectric is calculated unpolarised. The superlattice's free planes can polarise. In five junctions with a titanate, barring their moves in the plane changed the r²SCAN line-up by up to 0.05 eV. Relaxed in the DFT code's r²SCAN, eleven alloys' lattice constants lay from 0.1% below to 0.8% above the interpolated ones, so an alloy's strains can be out by that much. Two B cations in equal amounts are in rock-salt order, whose gap may be far from a random alloy's. The layers share an AO plane at one interface and a BO₂ plane at the other, and the barriers are the mean of the two. Those planes leave no charge even where the cations' valences differ, so any electron gas is left out.", "definitions": "The barrier for electrons is the second layer's conduction edge less the first's, and that for holes is the first's valence edge less the second's. Of the four methods, the last is the result, and the only one that the check against measurements speaks of. The substrate only sets the lattice in the plane. Strain is positive under tension, against a lattice that in an alloy is interpolated linearly between calculated ones.", "barriers_from_the_first_layer_into_the_second_eV": {"r²SCAN": {"electrons": 2.655, "holes": 0.322}, "HSE06": {"electrons": 2.967, "holes": 0.206}, "dielectric-dependent hybrid": {"electrons": 3.121, "holes": 0.644}, "that hybrid with spin–orbit coupling": {"electrons": 3.136, "holes": 0.726}}, "calculated_alignment": "straddling (type I)", "layers": [{"material": "AgTa₀.₇₅Nb₀.₂₅O₃", "is_an_ordered_model_of_an_alloy": true, "strains_along_the_cell_vectors_in_the_plane_percent": [0.0, 0.0], "principal_strains_in_the_plane_percent": [0.0, 0.0], "strain_along_the_growth_percent": 0.06, "mean_bonds_A": {"Ta–O": 1.99, "Nb–O": 1.992}, "mean_B_O_B_angles_degrees": {"in the plane": 161.0, "across the plane": 162.0}, "electronic_permittivity_r2scan": 6.2, "share_of_exact_exchange": 0.161, "orbitals_of_the_edges_r2scan": {"valence": {"O 2p": 0.436, "Ag 4d": 0.559}, "conduction": {"O 2p": 0.006, "Ta 5d": 0.428, "Nb 4d": 0.548, "Ag 4d": 0.013}}, "gap_eV": {"r²SCAN": 1.987, "HSE06": 3.048, "dielectric-dependent hybrid": 3.006, "that hybrid with spin–orbit coupling": 2.903}, "structure_before_relaxing_A": {"symbols": ["O", "O", "O", "O", "O", "O", "O", "O", "O", "O", "O", "O", "Ta", "Ta", "Ta", "Nb", "Ag", "Ag", "Ag", "Ag"], "cell": [[5.554, 0.0, 0.0], [0.0, 5.554, 0.0], [0.0, 0.0, 7.855]], "positions": [[1.24965, 1.52735, -0.196364], [4.02665, 1.24965, 0.196364], [1.52735, 4.30435, -0.196364], [4.30435, 4.02665, 0.196364], [0.277716, 0.0, 1.96375], [2.499284, 2.777, 1.96375], [1.52735, 1.24965, 4.123864], [4.30435, 1.52735, 3.731136], [1.24965, 4.02665, 4.123864], [4.02665, 4.30435, 3.731136], [-0.277716, 0.0, 5.89125], [3.054716, 2.777, 5.89125], [0.0, 0.0, 0.0], [2.777, 2.777, 0.0], [0.0, 0.0, 3.9275], [2.777, 2.777, 3.9275], [2.777, 0.0, 1.96375], [0.0, 2.777, 1.96375], [2.777, 0.0, 5.89125], [0.0, 2.777, 5.89125]]}, "structure_after_relaxing_A": {"symbols": ["O", "O", "O", "O", "O", "O", "O", "O", "O", "O", "O", "O", "Ta", "Ta", "Ta", "Nb", "Ag", "Ag", "Ag", "Ag"], "cell": [[5.554, 0.0, 0.0], [0.0, 5.554, 0.0], [5.4e-05, 0.137468, 7.859744]], "positions": [[1.220832, 1.692155, 7.638835], [3.997865, 1.222162, 0.220636], [1.556188, 4.469306, 7.639108], [4.333221, 3.999313, 0.220909], [0.311381, 0.032591, 1.964903], [2.464593, 2.80985, 1.96371], [1.564217, 1.28115, 4.149728], [4.343624, 1.631468, 3.709108], [1.210429, 4.06, 4.150636], [3.989836, 4.410318, 3.710017], [5.242673, 0.104877, 5.894842], [3.089461, 2.881618, 5.896034], [-0.0, 0.0, -0.0], [2.777, 2.777, 0.0], [2.7e-05, 0.068734, 3.929872], [2.777027, 2.845734, 3.929872], [2.770725, 0.036193, 1.967898], [0.008918, 2.812525, 1.967202], [2.783328, 0.101275, 5.891846], [-0.008864, 2.878943, 5.892542]]}}, {"material": "YScO₃", "is_an_ordered_model_of_an_alloy": false, "strains_along_the_cell_vectors_in_the_plane_percent": [-0.36, -0.36], "principal_strains_in_the_plane_percent": [-0.36, -0.36], "strain_along_the_growth_percent": 0.65, "mean_bonds_A": {"Sc–O": 2.098}, "mean_B_O_B_angles_degrees": {"in the plane": 141.3, "across the plane": 137.2}, "electronic_permittivity_r2scan": 4.35, "share_of_exact_exchange": 0.23, "orbitals_of_the_edges_r2scan": {"valence": {"O 2p": 0.987, "Y 4d": 0.008}, "conduction": {"O 2p": 0.058, "Sc 3d": 0.835, "Y 4d": 0.106}}, "gap_eV": {"r²SCAN": 4.964, "HSE06": 6.221, "dielectric-dependent hybrid": 6.772, "that hybrid with spin–orbit coupling": 6.766}, "structure_before_relaxing_A": {"symbols": ["O", "O", "O", "O", "O", "O", "O", "O", "O", "O", "O", "O", "Sc", "Sc", "Sc", "Sc", "Y", "Y", "Y", "Y"], "cell": [[5.554, 0.0, 0.0], [0.0, 5.554, 0.0], [0.0, 0.0, 7.90002]], "positions": [[1.24965, 1.52735, -0.197496], [4.02665, 1.24965, 0.197496], [1.52735, 4.30435, -0.197496], [4.30435, 4.02665, 0.197496], [0.277706, 0.0, 1.975005], [2.499294, 2.777, 1.975005], [1.24965, 1.52735, 4.147506], [4.02665, 1.24965, 3.752514], [1.52735, 4.30435, 4.147506], [4.30435, 4.02665, 3.752514], [-0.277706, 0.0, 5.925015], [3.054706, 2.777, 5.925015], [0.0, 0.0, 0.0], [2.777, 2.777, 0.0], [0.0, 0.0, 3.95001], [2.777, 2.777, 3.95001], [2.777, 0.0, 1.975005], [0.0, 2.777, 1.975005], [2.777, 0.0, 5.925015], [0.0, 2.777, 5.925015]]}, "structure_after_relaxing_A": {"symbols": ["O", "O", "O", "O", "O", "O", "O", "O", "O", "O", "O", "O", "Sc", "Sc", "Sc", "Sc", "Y", "Y", "Y", "Y"], "cell": [[5.554, 0.0, 0.0], [0.0, 5.554, 0.0], [0.0, 0.0, 7.934513]], "positions": [[1.086012, 1.693853, 7.394978], [3.863012, 1.083147, 0.539534], [1.690988, 4.470853, 7.394978], [4.467988, 3.860147, 0.539534], [0.714649, 0.3057, 1.983628], [2.062351, 3.0827, 1.983628], [1.086012, 1.693853, 4.506791], [3.863012, 1.083147, 3.427722], [1.690988, 4.470853, 4.506791], [4.467988, 3.860147, 3.427722], [4.839351, -0.3057, 5.950884], [3.491649, 2.4713, 5.950884], [0.0, 0.0, 0.0], [2.777, 2.777, 0.0], [-0.0, -0.0, 3.967256], [2.777, 2.777, 3.967256], [2.873298, -0.310242, 1.983628], [-0.096298, 2.466758, 1.983628], [2.680702, 0.310242, 5.950884], [0.096298, 3.087242, 5.950884]]}}], "superlattice": {"thicknesses_A": {"AgTa₀.₇₅Nb₀.₂₅O₃": 21.6, "YScO₃": 25.8}, "atoms_held": [1, 3, 6, 8, 11, 14, 17, 20, 23, 26, 29, 31, 34, 36, 39, 42, 45, 48, 51, 53, 56, 59, 63, 66, 70, 73, 76, 79, 82, 85, 89, 92, 95, 98, 102, 105, 108, 111, 115, 118], "structure_before_relaxing_A": {"symbols": ["O", "O", "O", "O", "O", "O", "O", "O", "O", "O", "O", "O", "O", "O", "O", "O", "O", "O", "O", "O", "O", "O", "O", "O", "O", "O", "O", "O", "O", "O", "O", "O", "O", "Ta", "Ta", "Ta", "Ta", "Ta", "Ta", "Ta", "Ta", "Nb", "Nb", "Nb", "Ag", "Ag", "Ag", "Ag", "Ag", "Ag", "Ag", "Ag", "Ag", "Ag", "Ag", "O", "O", "O", "O", "O", "O", "O", "O", "O", "O", "O", "O", "O", "O", "O", "O", "O", "O", "O", "O", "O", "O", "O", "O", "O", "O", "O", "O", "O", "O", "O", "O", "O", "O", "O", "O", "O", "O", "O", "Sc", "Sc", "Sc", "Sc", "Sc", "Sc", "Sc", "Sc", "Sc", "Sc", "Sc", "Sc", "Sc", "Y", "Y", "Y", "Y", "Y", "Y", "Y", "Y", "Y", "Y", "Y", "Y", "Y"], "cell": [[5.554, 0.0, 0.0], [0.0, 5.554, 0.0], [0.000148, 0.378037, 47.401463]], "positions": [[1.220927, 1.932724, 47.180554], [1.220832, 1.692155, 7.638835], [1.220886, 1.829623, 15.498579], [3.997919, 1.35963, 8.08038], [3.997973, 1.497098, 15.940124], [1.556283, 4.709875, 47.180827], [1.556188, 4.469306, 7.639108], [1.556242, 4.606774, 15.498852], [4.333275, 4.136781, 8.080653], [4.333329, 4.274249, 15.940397], [0.311381, 0.032591, 1.964903], [0.311435, 0.170059, 9.824647], [0.311489, 0.307527, 17.684391], [2.464593, 2.80985, 1.96371], [2.464647, 2.947318, 9.823454], [2.464701, 3.084786, 17.683198], [1.564217, 1.28115, 4.149728], [1.564271, 1.418618, 12.009472], [1.564325, 1.556086, 19.869216], [4.343624, 1.631468, 3.709108], [4.343678, 1.768936, 11.568852], [4.343732, 1.906404, 19.428596], [1.210429, 4.06, 4.150636], [1.210483, 4.197468, 12.01038], [1.210537, 4.334936, 19.870124], [3.989836, 4.410318, 3.710017], [3.98989, 4.547786, 11.569761], [3.989944, 4.685254, 19.429505], [5.242673, 0.104877, 5.894842], [5.242727, 0.242345, 13.754586], [3.089461, 2.881618, 5.896034], [3.089515, 3.019086, 13.755778], [3.089569, 3.156554, 21.615522], [0.0, 0.0, -0.0], [5.4e-05, 0.137468, 7.859744], [0.000108, 0.274936, 15.719488], [2.777054, 2.914468, 7.859744], [2.777108, 3.051936, 15.719488], [2.7e-05, 0.068734, 3.929872], [8.1e-05, 0.206202, 11.789616], [0.000135, 0.34367, 19.64936], [2.777027, 2.845734, 3.929872], [2.777081, 2.983202, 11.789616], [2.777135, 3.12067, 19.64936], [2.770725, 0.036193, 1.967898], [2.770779, 0.173661, 9.827642], [2.770833, 0.311129, 17.687386], [0.008918, 2.812525, 1.967202], [0.008972, 2.949993, 9.826946], [0.009026, 3.087461, 17.68669], [2.783328, 0.101275, 5.891846], [2.783382, 0.238743, 13.75159], [5.545136, 2.878943, 5.892542], [5.54519, 3.016411, 13.752286], [5.545244, 3.153879, 21.61203], [1.08616, 2.07189, 23.05839], [1.08616, 2.07189, 30.992903], [1.08616, 2.07189, 38.927416], [3.86316, 1.461184, 24.137459], [3.86316, 1.461184, 32.071972], [3.86316, 1.461184, 40.006485], [3.863012, 1.083147, 0.539534], [1.691136, 4.84889, 23.05839], [1.691136, 4.84889, 30.992903], [1.691136, 4.84889, 38.927416], [4.468136, 4.238184, 24.137459], [4.468136, 4.238184, 32.071972], [4.468136, 4.238184, 40.006485], [4.467988, 3.860147, 0.539534], [0.714798, 0.683737, 25.581553], [0.714798, 0.683737, 33.516066], [0.714798, 0.683737, 41.450579], [2.0625, 3.460737, 25.581553], [2.0625, 3.460737, 33.516066], [2.0625, 3.460737, 41.450579], [1.08616, 2.07189, 28.104716], [1.08616, 2.07189, 36.039229], [1.08616, 2.07189, 43.973742], [3.86316, 1.461184, 27.025647], [3.86316, 1.461184, 34.96016], [3.86316, 1.461184, 42.894673], [1.691137, 4.84889, 28.104716], [1.691136, 4.84889, 36.039229], [1.691136, 4.84889, 43.973742], [4.468136, 4.238184, 27.025647], [4.468136, 4.238184, 34.96016], [4.468136, 4.238184, 42.894673], [4.8395, 5.626337, 21.614296], [4.8395, 5.626337, 29.548809], [4.8395, 5.626337, 37.483322], [4.8395, 5.626337, 45.417835], [3.491797, 2.849337, 29.548809], [3.491797, 2.849337, 37.483322], [3.491798, 2.849337, 45.417835], [0.000149, 0.378037, 23.597925], [0.000149, 0.378037, 31.532438], [0.000149, 0.378037, 39.466951], [2.777148, 3.155037, 23.597925], [2.777149, 3.155037, 31.532438], [2.777148, 3.155037, 39.466951], [2.777, 2.777, 0.0], [0.000149, 0.378037, 27.565181], [0.000149, 0.378037, 35.499694], [0.000149, 0.378037, 43.434207], [2.777148, 3.155037, 27.565181], [2.777148, 3.155037, 35.499694], [2.777148, 3.155037, 43.434207], [2.873446, 5.621795, 25.581553], [2.873446, 5.621795, 33.516066], [2.873446, 5.621795, 41.450579], [5.457851, 2.844795, 25.581553], [5.45785, 2.844795, 33.516066], [5.45785, 2.844795, 41.450579], [2.68085, 0.688279, 21.614296], [2.68085, 0.688279, 29.548809], [2.68085, 0.688279, 37.483322], [2.68085, 0.688279, 45.417835], [0.096447, 3.465279, 29.548809], [0.096447, 3.465279, 37.483322], [0.096447, 3.465279, 45.417835]]}, "structure_after_relaxing_A": {"symbols": ["O", "O", "O", "O", "O", "O", "O", "O", "O", "O", "O", "O", "O", "O", "O", "O", "O", "O", "O", "O", "O", "O", "O", "O", "O", "O", "O", "O", "O", "O", "O", "O", "O", "Ta", "Ta", "Ta", "Ta", "Ta", "Ta", "Ta", "Ta", "Nb", "Nb", "Nb", "Ag", "Ag", "Ag", "Ag", "Ag", "Ag", "Ag", "Ag", "Ag", "Ag", "Ag", "O", "O", "O", "O", "O", "O", "O", "O", "O", "O", "O", "O", "O", "O", "O", "O", "O", "O", "O", "O", "O", "O", "O", "O", "O", "O", "O", "O", "O", "O", "O", "O", "O", "O", "O", "O", "O", "O", "O", "Sc", "Sc", "Sc", "Sc", "Sc", "Sc", "Sc", "Sc", "Sc", "Sc", "Sc", "Sc", "Sc", "Y", "Y", "Y", "Y", "Y", "Y", "Y", "Y", "Y", "Y", "Y", "Y", "Y"], "cell": [[5.554, 0.0, 0.0], [0.0, 5.554, 0.0], [0.000148, 0.378037, 47.401463]], "positions": [[1.096508, 1.861935, 46.825213], [1.220832, 1.692155, 7.638835], [1.235182, 1.824063, 15.470656], [3.997919, 1.35963, 8.08038], [4.028151, 1.539184, 15.951141], [1.562379, 4.745724, 46.807377], [1.556188, 4.469306, 7.639108], [1.545464, 4.604482, 15.496811], [4.333275, 4.136781, 8.080653], [4.305396, 4.311169, 15.956579], [0.354624, 0.06755, 1.930911], [0.311435, 0.170059, 9.824647], [0.345059, 0.364132, 17.686742], [2.419561, 2.840554, 2.023028], [2.464647, 2.947318, 9.823454], [2.412638, 3.093134, 17.686367], [1.586836, 1.24722, 4.165224], [1.564271, 1.418618, 12.009472], [1.262146, 1.810011, 20.012731], [4.384774, 1.631685, 3.698076], [4.343678, 1.768936, 11.568852], [3.928477, 1.436941, 19.429167], [1.20794, 4.053351, 4.170123], [1.210483, 4.197468, 12.01038], [1.688728, 4.750411, 20.031461], [4.000051, 4.415982, 3.695992], [3.98989, 4.547786, 11.569761], [4.422202, 4.248261, 19.279782], [5.237272, 0.116562, 5.895308], [5.242727, 0.242345, 13.754586], [3.089634, 2.893695, 5.90842], [3.089515, 3.019086, 13.755778], [3.261945, 2.967516, 21.48385], [-0.055727, -0.022984, 0.041356], [5.4e-05, 0.137468, 7.859744], [-0.001483, 0.245752, 15.722309], [2.777054, 2.914468, 7.859744], [2.765338, 3.025123, 15.710402], [-0.01069, -0.049165, 3.966397], [8.1e-05, 0.206202, 11.789616], [-0.027635, 0.42227, 19.663681], [2.79664, 2.711651, 3.895861], [2.777081, 2.983202, 11.789616], [2.84052, 3.262993, 19.634574], [2.74451, -0.048762, 1.973807], [2.770779, 0.173661, 9.827642], [2.756817, 0.282313, 17.638432], [0.052433, 2.72969, 1.960681], [0.008972, 2.949993, 9.826946], [0.032975, 3.008224, 17.655972], [2.776042, 0.059536, 5.895599], [2.783382, 0.238743, 13.75159], [5.539876, 2.849904, 5.89378], [5.54519, 3.016411, 13.752286], [5.577765, 3.305949, 21.833108], [1.265639, 1.945758, 23.064401], [1.08616, 2.07189, 30.992903], [1.083598, 2.074395, 38.931938], [3.969923, 1.478543, 23.995651], [3.86316, 1.461184, 32.071972], [3.867102, 1.467709, 40.016431], [3.817912, 0.895531, 0.149727], [1.946237, 4.977116, 23.237933], [1.691136, 4.84889, 30.992903], [1.689029, 4.850016, 38.929597], [4.481798, 4.273238, 24.236062], [4.468136, 4.238184, 32.071972], [4.45912, 4.248117, 40.025304], [4.632821, 3.751609, 0.148164], [0.736908, 0.659162, 25.579039], [0.714798, 0.683737, 33.516066], [0.719485, 0.682186, 41.442913], [2.083616, 3.436043, 25.575965], [2.0625, 3.460737, 33.516066], [2.06008, 3.456495, 41.443816], [1.112517, 2.047012, 28.103312], [1.08616, 2.07189, 36.039229], [1.080764, 2.061398, 43.965585], [3.900711, 1.463923, 26.95551], [3.86316, 1.461184, 34.96016], [3.864618, 1.440194, 42.908259], [1.692853, 4.820206, 28.12341], [1.691136, 4.84889, 36.039229], [1.715265, 4.854508, 43.940809], [4.507494, 4.204636, 27.069847], [4.468136, 4.238184, 34.96016], [4.490757, 4.2112, 42.934407], [5.000046, 5.686384, 21.519087], [4.841587, 5.627696, 29.548316], [4.8395, 5.626337, 37.483322], [4.912749, 5.659866, 45.419246], [3.498743, 2.833584, 29.547526], [3.491797, 2.849337, 37.483322], [3.42439, 2.864862, 45.393714], [0.110694, 0.295465, 23.608562], [0.000149, 0.378037, 31.532438], [-0.002579, 0.379901, 39.459435], [2.787283, 3.16865, 23.622961], [2.777149, 3.155037, 31.532438], [2.776374, 3.15628, 39.462484], [2.821536, 2.794051, 0.017822], [0.017079, 0.359662, 27.557465], [0.000149, 0.378037, 35.499694], [0.029069, 0.366097, 43.406024], [2.796426, 3.149302, 27.560138], [2.777148, 3.155037, 35.499694], [2.759624, 3.142854, 43.420486], [2.915449, 5.626608, 25.485173], [2.873446, 5.621795, 33.516066], [2.875361, 5.61667, 41.452511], [5.468879, 2.816143, 25.595477], [5.45785, 2.844795, 33.516066], [5.45452, 2.840327, 41.449416], [2.748422, 0.726577, 21.708943], [2.677591, 0.679096, 29.548301], [2.68085, 0.688279, 37.483322], [2.693882, 0.679076, 45.415176], [0.10199, 3.460322, 29.525433], [0.096447, 3.465279, 37.483322], [0.049301, 3.437271, 45.409992]]}}, "run_times": ["r²SCAN relaxation of a strained layer in the DFT code, 4 runs (20 atoms): 34 to 38 s each on 16 vCPUs (AMD EPYC).", "r²SCAN bands and permittivity of a strained layer in the DFT code, 2 runs (20 atoms): 95 to 135 s each on 16 vCPUs (AMD EPYC, Intel Xeon).", "r²SCAN, HSE06, dielectric-dependent hybrid and spin–orbit levels of a strained layer in the DFT code, 2 runs (20 atoms): 175 to 256 s each on 16 vCPUs (Intel Xeon).", "r²SCAN relaxation of the superlattice (120 atoms): 360 s on 16 vCPUs (AMD EPYC)."]}